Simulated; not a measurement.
{"series": "Ni(EtCp)* + H* → Ni* + EtCpH* (EtCpH is 1-ethylcyclopentadiene, C7H10) (EtCp is ethylcyclopentadienyl, C7H9), on the clean faces of conductors", "what_changes": "the face", "about": "These values are gathered from the members' own records, and the series may have further members that aren't given here. A pair of members is compared in the methods that have both. The methods disagree on it if two put it in opposite orders, each by more than any stated margin, and it's otherwise too close to tell if one is within that margin. Signs are counted likewise. A percentage is null where the mean size is within the margin. Agreement between methods doesn't show that they're right.", "quantities": [{"quantity": "the reaction's energy, in eV", "methods_and_checks": ["Plane-wave PAW DFT. rev-vdW-DF2 made the structures and vibrations, from starts that learned potentials proposed, and r²SCAN+rVV10, optB88-vdW and RPBE are single points on those structures. optB88-vdW is close kin to rev-vdW-DF2, so their agreement shows little, and RPBE has no dispersion, so it binds large fragments too weakly. A star marks what is adsorbed. Each fragment is alone in its cell on a clean face, where a film that grows is crowded and rough. Energies are electronic, with no zero-point energy unless they say so. Against 9 binding energies of H, O and small molecules on Ru, Rh and Ir, derived from measurements, the mean absolute error was 0.33 eV (29% of the mean size) in rev-vdW-DF2, 0.49 (43%) in r²SCAN+rVV10, 0.33 (29%) in optB88-vdW and 0.29 (25%) in RPBE. In rev-vdW-DF2, all of them were too strong. RPBE's error is mostly that of NH₃ and two alkanes, which it binds too weakly or not at all. In rev-vdW-DF2, 7 differences between them of over 0.2 eV (0.61 on average) were 25% off, and 100% had the right sign. So rev-vdW-DF2 missed our pass mark (0.2 eV and 25%, with differences under 50% off and 85% right in sign). Trends between faces are barely tested. No measured case had a halogen, a precursor or a large ligand, or was on Mo or a compound. In all 26 whole reactions that were checked against tabulated enthalpies (of metal halides, carbonyls and RuO₄), all four methods put the way from the gaseous precursor to the film too far uphill, by a mean 1.6 to 1.9 eV a molecule (47% to 57% of the mean size). Their spread doesn't show this error, and how it's shared among the steps is unknown."], "members": [{"member": "Ni(111)", "rev-vdW-DF2": 0.9, "r²SCAN+rVV10": 0.99, "optB88-vdW": 0.93, "RPBE": 1.48}, {"member": "NiAl(100)", "rev-vdW-DF2": 0.19, "r²SCAN+rVV10": 0.59, "optB88-vdW": 0.06, "RPBE": 0.42}, {"member": "NiAl(110)", "rev-vdW-DF2": 1.66, "r²SCAN+rVV10": 1.99, "optB88-vdW": 1.6, "RPBE": 1.71}, {"member": "NiSi(010)", "rev-vdW-DF2": -0.32, "r²SCAN+rVV10": -0.29, "optB88-vdW": -0.36, "RPBE": -0.25}, {"member": "NiSi(111)", "rev-vdW-DF2": 0.18, "r²SCAN+rVV10": 0.24, "optB88-vdW": 0.26, "RPBE": 0.38}, {"member": "NiSi₂(111)", "rev-vdW-DF2": 0.11, "r²SCAN+rVV10": 0.19, "optB88-vdW": 0.11, "RPBE": 0.1}, {"member": "Ni₂Al₃(10-11)", "rev-vdW-DF2": 0.98, "r²SCAN+rVV10": 1.36, "optB88-vdW": 0.93, "RPBE": 1.14}, {"member": "δ-Ni₂Si(100)", "rev-vdW-DF2": 0.11, "r²SCAN+rVV10": 0.3, "optB88-vdW": -0.07, "RPBE": -0.01}]}, {"quantity": "the barrier, as the rise from the reactants to the highest of them, the top and the products, in eV"}]}